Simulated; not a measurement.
{"formula": "Ba2AcNpO6", "space_group": "P2_1/c", "property": "magnetic ordering temperature, exchange couplings and magnons", "method": {"name": "r²SCAN+U (U = 1 eV on Np) fit to collinear orders' energies, with a classical Monte Carlo", "program": "The DFT code and UppASD 6.0.2", "known_error": "Our tests had too few crystals with such spins to give its error."}, "notes": ["The couplings are from the energies of collinear orders, with the relaxed crystal held. 17 runs were made, in cells of up to 40 atoms. The k-meshes have 12 to 24 points.", "The Curie–Weiss temperature is much rougher than an ordering temperature, and can have the wrong sign where couplings compete.", "With the same couplings, quantum spins S would have mean-field and Curie–Weiss temperatures (S + 1)/S times as large as these classical ones.", "With a U the couplings and magnons may still be too strong. Classical spins order too low, which can hide that in the temperature.", "The remaining notes are on the crystal's structure and ground state.", "The ground state's moments on neptunium are the spins alone, without the orbital moments that spin–orbit coupling brings. The real moments on neptunium, and their order, may be quite different, or they may vanish.", "With spin–orbit coupling a gap in r²SCAN+U is usually too narrow, so it needn't be nearer the real one than the gap without.", "r²SCAN+U can choose the wrong magnetic order, or give one to a crystal that really has none."], "caution": "The crystal's structure or ground state is in some doubt; see the notes after the results.", "values": {"neel_temperature_K": null}, "structure": {"cell": {"a": 6.328, "b": 6.379, "c": 10.93, "beta": 124.83}, "sites": [["Ba", "4e", 0.2569, 0.0344, 0.7494], ["Ac", "2a", 0, 0, 0], ["Np", "2d", 0.5, 0, 0.5], ["O", "4e", 0.1735, 0.0347, 0.2685], ["O", "4e", 0.2718, 0.6888, 0.0444], ["O", "4e", 0.3642, 0.227, 0.0539]], "relaxed_in": "r²SCAN+U (U = 1 eV on Np)", "starting_structure": "a calculated one from the Alexandria database"}, "ground_state": {"method": "r²SCAN+U", "program": "dft", "energy_above_hull_meV_per_atom": 7, "magnetic_order": "antiferromagnetic"}, "notes_on_the_results": {"notes": ["Because of the f moments of Np, none of the figures below is given as a value.", "They are fitted to E = −Σ J e·e over pairs of unit vectors, so a positive J favours parallel spins. There are 6 couplings, out to 9.0 Å, which take in those of longer bonds. The fit has no separate term for one bond within that reach, at 8.99 Å, so its coupling is either missing or taken in by others. The fit misses the energies by 0.00 meV per spin, where those energies span 0.78 meV per spin. The spins are Np 2.0 μB, by the orders' net moments. Spin–orbit coupling is left out, and the functional describes the f moments of Np badly, so what follows may be far from the truth.", "The chief couplings in meV, each with the first atom's number of such neighbours and how their spins lie: Np–Np −0.03 (4 at 6.33 Å, opposed), +0.01 (2 at 6.33 Å, opposed), +0.01 (2 at 6.37 Å, parallel), 0.00 (4 at 6.37 Å, parallel), −0.24 (2 at 8.98 Å, opposed), −0.10 (2 at 8.98 Å, opposed).", "All of one atom's couplings add up to: Np +0.80 meV. In such a sum each counts as positive where it favours this order. In the model, parallel spins lie 0.78 meV per spin above this order, with the structure held.", "In the model this order is stable against every small turn, so no spiral, canting or other order lies lower.", "In a classical Monte Carlo (UppASD) it orders at 2.2 K, against 3.1 K in mean field. The order's stiffness depends on distant couplings, which stand in for all longer ones, so the Monte Carlo's figure is rough. The Curie–Weiss temperature is −2.9 K for these classical spins.", "Magnons, by UppASD's linear spin-wave theory without anisotropy: their band is 0.82 meV wide, and long waves travel at 0.62 km/s. But the long waves depend too much on distant couplings for that to be given as a value.", "The remaining notes are on the crystal's structure and ground state.", "The ground state's band edges weren't searched for again with spin–orbit coupling, so its gap with that may be too wide."]}, "run_times": {"this_property": ["r²SCAN+U single point, 16 runs (spin-polarised): from 25 s (20 atoms, 24 k-points) to 1.8 min (40 atoms, 18 k-points) on 16 vCPUs, summing to 16 min.", "r²SCAN+U single point (20 atoms, 24 k-points, spin-polarised): 93 s on 4 vCPUs (Intel Xeon).", "UppASD, classical Heisenberg Monte Carlo temperature scan with the model's ground state and spin waves (4 spins and 32 couplings per cell, supercells of some thousands of spins): 15 s on 16 vCPUs (AMD EPYC).", "Together these used 4.4 vCPU-hours."]}}